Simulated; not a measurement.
{"step": "BH2N(C(CH3)(NCH3))(CH3)* → Me-amd* + BH2*", "abbreviations": {"Me-amd": "N,N'-dimethylacetamidinate, C4H9N2"}, "face": "Rh(111)", "about": "Part of a network of reactions for the thermal atomic layer deposition of Rh on itself. The slab was cut from the crystal at rev-vdW-DF2's lattice (a = 3.811 Å), and is 6.6 Å thick, with its lowest 50% of atoms held. In rev-vdW-DF2's tests of this slab with Cl, CO and an adatom, a finer k-mesh than the energies' moved an energy of adsorption by up to 0.01 eV (0.6%), a wider cell (where the site was the same) by 0.04 eV (2.1%), and more held layers by 0.06 eV (3.0%), where the percentages are of those energies' mean size. The clean slab has no moment in rev-vdW-DF2, but r²SCAN+rVV10 has a magnetic state that is 3 meV an atom lower, which isn't used.", "method": "Plane-wave PAW DFT in our DFT code. rev-vdW-DF2 made the structures and vibrations, from starts that learned potentials proposed, and r²SCAN+rVV10, optB88-vdW and RPBE are single points on those structures. optB88-vdW is close kin to rev-vdW-DF2, so their agreement shows little, and RPBE has no dispersion, so it binds large fragments too weakly. A star marks what is adsorbed. Each fragment is alone in its cell on a clean face, where a film that grows is crowded and rough. Energies are electronic, with no zero-point energy unless they say so. The slab is Rh64, with its lowest 32 atoms held, in a cell of 1.01 nm² by 25 Å, with a dipole correction. Its k-mesh is 2×2 shifted for structures and 3×3 shifted for energies, which are extrapolated from a Gaussian smearing of 0.2 eV. Each energy had a search for lower electronic states. rev-vdW-DF2's also tested for a magnet, and the other methods have spin only where it found one. Wavenumbers are with the slab held still, so by the reduced mass the stretch of a bond to one of its atoms is too low, by up to about half where that atom is much the lighter. Reactants and products are each at their lowest found, and apart, from runs that aren't among those timed here. Free molecules and solids were relaxed in rev-vdW-DF2 too, in cells and meshes of their own, and each method has one cutoff for them and the slab. Atoms count as bonded within 1.22 times the sum of their covalent radii plus 0.1 Å, and hollows of different stacking aren't told apart.", "search": "The learned potential PET-MAD began 18 scans and 40 guesses with the bonds half made, and refined the lowest, which it also tried at 24 other places. Another learned potential climbed from 32 copies of the lowest tops. DFT tried 4 of the lowest paths, and a lower one may exist. Moves between sites and conformers are taken to be faster than the step. One calculator jumped between all these structures, which is the likely cause of any warning on its trajectory's energy.", "known_errors": ["Against 15 barriers of small molecules on Ru, Rh, Ir and NiAl, derived from measurements (three are those of functionals that match molecular beams, one of them RPBE), the mean absolute error was 0.41 eV (46% of the mean size) in rev-vdW-DF2, 0.50 (55%) in r²SCAN+rVV10, 0.35 (39%) in optB88-vdW and 0.16 (18%) in RPBE. On average rev-vdW-DF2 put the 7 from the gas 0.56 eV (77%) too low, the 5 splittings on the surface 0.29 eV (31%) too low and the 3 recombinations 0.28 eV (22%) too high. In rev-vdW-DF2, 29 differences between them of over 0.2 eV (0.87 on average) were 58% off, and 86% had the right sign. So rev-vdW-DF2 missed our pass mark (0.2 eV and 25%, with differences under 50% off and 85% right in sign). RPBE met it. Trends between faces are barely tested. No measured case had a halogen, a precursor or a large ligand, or was on Mo or a silicide.", "A random 162 steps were searched again on PET-MAD alone, about three times as hard and from another seed. In rev-vdW-DF2 its top was over 0.1 eV lower (about 14% of a typical barrier) in 24, and that much higher in 11. Only 10 of the lower ones were converged saddles that lead to the products, and those were at most 0.5 eV lower.", "As a test of the program alone, VASP made r²SCAN+rVV10 single points on the same structures for 1099 steps of smaller fragments without spin. Its barriers differed from our DFT code's by a mean 0.004 eV (0.6% of their mean size), and by at most 0.03."], "outcome": "The top is a saddle that was converged on DFT's forces, with a negative curvature along its mode. DFT relaxations from its two sides gave the structures before and after it. Those could stop at 0.05 eV/Å, so either may be a shelf and no true minimum.", "top_above_the_reactants_eV": {"rev-vdW-DF2": 0.81, "r²SCAN+rVV10": 0.86, "optB88-vdW": 0.74, "RPBE": 0.77, "range": "0.12 eV, 15% of their mean size (0.12 eV without RPBE)"}, "top_above_the_free_molecule_eV": {"rev-vdW-DF2": -2.01, "r²SCAN+rVV10": -2.55, "optB88-vdW": -1.95, "RPBE": -0.18, "range": "2.37 eV, 142% of their mean size (0.60 eV without RPBE)", "signs": "agree"}, "reaction_energy_eV": {"rev-vdW-DF2": 0.39, "r²SCAN+rVV10": 0.41, "optB88-vdW": 0.33, "RPBE": 0.22, "range": "0.19 eV, 56% of their mean size (0.08 eV without RPBE)", "signs": "agree"}, "rates": {"about": "By transition-state theory, at kT/h over the highest in free energy of the top and the two sides, with no tunnelling, diffusion or count of equivalent paths. Where two fragments meet, a constant is per site, and is to be multiplied by both coverages. The adsorbate's atoms vibrate harmonically on a rigid slab, with imaginary modes and those under 50 cm⁻¹ raised to that, which understates the entropy of what is loosely bound.", "°C": [200, 300, 400], "forward": {"rev-vdW-DF2_zero_point_change_to_the_top_eV": -0.05, "rev-vdW-DF2_prefactor_over_the_top_at_300_°C_per_s": "1.6e+13", "log10_rate_constant_per_s": {"rev-vdW-DF2": [5.1, 6.6, 7.6], "r²SCAN+rVV10": [4.5, 6.1, 7.2], "optB88-vdW": [5.8, 7.2, 8.1], "RPBE": [5.4, 6.8, 7.9], "range": [1.3, 1.1, 0.9], "range_without_RPBE": [1.3, 1.1, 0.9]}}, "backward": {"rev-vdW-DF2_zero_point_change_to_the_top_eV": 0.03, "rev-vdW-DF2_prefactor_over_the_top_at_300_°C_per_s": "2.2e+12", "log10_rate_constant_per_s": {"rev-vdW-DF2": [7.7, 8.5, 9.0], "r²SCAN+rVV10": [7.2, 8.1, 8.7], "optB88-vdW": [7.7, 8.5, 9.0], "RPBE": [6.1, 7.2, 7.9], "range": [1.6, 1.3, 1.1], "range_without_RPBE": [0.5, 0.4, 0.3]}}, "from_the_gas": {"about": "Of an ideal gas that is trapped at every collision, and then either leaves or takes this step, on 15 sites a nm².", "collisions_per_site_and_s_at_10_Pa": [8200.0, 7400.0, 6800.0], "log10_chance_per_collision": {"rev-vdW-DF2": [0.0, 0.0, 0.0], "r²SCAN+rVV10": [0.0, 0.0, 0.0], "optB88-vdW": [0.0, 0.0, 0.0], "RPBE": [-3.7, -4.1, -4.3], "range": [3.7, 4.1, 4.3], "range_without_RPBE": [0.0, 0.0, 0.0]}}}, "in_rev-vdW-DF2": {"apart": {"BH2N(C(CH3)(NCH3))(CH3)*": "B to 3 Rh; H to 1 Rh (×2); N to 1 Rh (×2)", "BH2*": "B to 3 Rh; H to 1 Rh", "Me-amd*": "N to 1 Rh (×2)"}, "along_the_path": {"before": {"eV_against_the_top_on_the_structures_mesh": -0.76, "parting_B1–N4_Å": 1.52, "bonded": "B to 3 Rh; H to 1 Rh (×2); N to 1 Rh (×2)"}, "top": {"eV_against_the_top_on_the_structures_mesh": 0.0, "parting_B1–N4_Å": 2.25, "bonded": "B to 3 Rh; H to 1 Rh; N to 1 Rh (×2)"}, "after": {"eV_against_the_top_on_the_structures_mesh": -0.42, "parting_B1–N4_Å": 3.41, "bonded": "B to 3 Rh; H to 1 Rh; N to 1 Rh (×2)"}}, "at_the_top": {"bonds_to_the_slab_Å": {"B1–Rh(s)": [2.06, 2.1, 2.48], "H2–Rh(s)": [1.68], "N4–Rh(s)": [2.06], "N14–Rh(s)": [2.05]}, "own_bonds_Å": {"B1–H2": 1.4, "B1–H3": 1.21, "N4–C5": 1.46, "N4–C9": 1.35, "C9–C10": 1.51, "C9–N14": 1.33, "N14–C15": 1.47}, "bader_charge_e": -0.11, "bader_charges_e": {"B1": 0.94, "N4": -1.05, "C5": 0.32, "C9": 1.02, "C10": 0.02, "N14": -1.06, "C15": 0.32}, "work_function_eV": {"clean": 5.43, "with_it": 3.99}, "d_band_centre_of_the_bonded_atoms_when_clean_eV": -1.77, "largest_move_of_a_slab_atom_Å": 0.14, "wavenumbers_cm-1": "213i 40 72 99 104 122 176 201 244 247 263 281 355 371 436 463 507 518 539 559 620 804 812 960 1001 1019 1066 1075 1095 1123 1134 1155 1335 1353 1367 1392 1402 1415 1419 1424 1435 1458 1488 1738 2491 2886 2888 2939 2944 2947 2966 2973 3022 3073", "structure_Å": "B1 0.00 0.00 1.59; H2 -0.49 -1.30 1.77; H3 0.45 0.25 2.68; N4 -1.82 1.19 2.18; C5 -2.70 0.29 2.93; H6 -2.81 -0.65 2.36; H7 -3.71 0.72 3.04; H8 -2.29 0.05 3.92; C9 -1.35 2.30 2.80; C10 -1.73 2.53 4.24; H11 -1.58 3.57 4.53; H12 -2.79 2.29 4.40; H13 -1.14 1.89 4.91; N14 -0.57 3.16 2.16; C15 0.07 4.24 2.91; H16 0.91 4.63 2.32; H17 0.48 3.88 3.87; H18 -0.63 5.07 3.10; Rh(s) -0.39 -1.43 0.10; Rh(s) -1.75 0.97 0.14; Rh(s) 1.00 0.93 0.05; Rh(s) -0.40 3.28 0.11"}}, "notes": ["No barrier was sought between the gas and its adsorbed state."], "run_times": ["a search for a fragment's poses with the learned potential PET-MAD (82 atoms): 631 s on 16 vCPUs (Intel Xeon).", "a search for a step's saddles with the learned potential PET-MAD (82 atoms): 1,199 s on 16 vCPUs (Intel Xeon).", "rev-vdW-DF2 search for a saddle and its ends in our DFT code, with the learned potential PET-MAD choosing the steps, 2 runs (82 atoms): 850 to 2,435 s each on 16 vCPUs (Intel Xeon).", "rev-vdW-DF2 relaxation of a slab in our DFT code (64 atoms): 27 s on 16 vCPUs (AMD EPYC).", "rev-vdW-DF2 single point on a slab in our DFT code, with a search for lower electronic states, 3 runs (64 to 82 atoms): 18 to 483 s each on 16 vCPUs (AMD EPYC, Intel Xeon).", "r²SCAN+rVV10 single point on a slab in our DFT code, with a search for lower electronic states, 2 runs (64 to 82 atoms): 101 to 253 s each on 16 vCPUs (AMD EPYC, Intel Xeon).", "optB88-vdW single point on a slab in our DFT code, with a search for lower electronic states, 2 runs (64 to 82 atoms): 40 to 80 s each on 16 vCPUs (AMD EPYC, Intel Xeon).", "RPBE single point on a slab in our DFT code, with a search for lower electronic states, 2 runs (64 to 82 atoms): 29 to 44 s each on 16 vCPUs (AMD EPYC).", "searches for saddles and their ends with a learned potential, and not DFT (82 atoms): 17 s on one shared H100.", "rev-vdW-DF2 force constants of an adsorbate by finite differences in our DFT code, 3 runs (82 atoms): 754 to 1,509 s each on 16 vCPUs (Intel Xeon)."]}